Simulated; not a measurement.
{"formula": "TiV2O6", "space_group": "C2/m", "property": "refractive index and optical absorption", "method": {"name": "r²SCAN+U by independent particles, moved to HSE06's gap, without excitons, local fields, phonons or spin–orbit coupling", "program": "dft", "known_error": "We have no test on magnets, and in our tests on 54 other crystals with direct gaps over 1.2 eV, it missed the refractive index measured below the gap by 3% on average."}, "notes": ["HSE06 can hold up moments and open a false gap in a compound that is really a metal, as many with one d electron or a mixed valence are.", "The onsets share the error of HSE06's gap. In our tests on seven magnetic oxides of Ti or V, HSE06's gap was 0.9 to 2.2 eV wider than the measured one.", "The remaining notes are on the crystal's structure and ground state.", "r²SCAN+U can choose the wrong magnetic order, or give one to a crystal that really has none.", "A U can give moments to a compound with one d electron that really has none, as it does the metal SrVO₃, and VO₂, whose ions really pair."], "caution": "Some of these results are doubtful; see the notes after them.", "structure": {"cell": {"a": 10.1, "b": 3.178, "c": 7.053, "beta": 93.46}, "sites": [["Ti", "2a", 0, 0, 0], ["V", "4i", 0.2683, 0, 0.682], ["O", "4i", 0.1384, 0, 0.819], ["O", "4i", 0.1728, 0, 0.4217], ["O", "4i", 0.4142, 0, 0.8699]], "relaxed_in": "r²SCAN+U (U = 1.4 eV on Ti and 1 eV on V)", "starting_structure": "a calculated one from the Alexandria database"}, "values": {"refractive_index_at_long_wavelengths": 2.24, "electronic_permittivity": 5.02, "refractive_index_at_589_nm": 2.46, "refractive_index_at_589_nm_by_polarisation": {"at 25° from a": 2.38, "along b": 2.47, "at 22° from c": 2.53}, "birefringence_at_long_wavelengths": 0.158, "birefringence_at_589_nm": 0.153, "abbe_number": null, "onset_of_direct_absorption_at_1_per_μm_eV": 2.26, "onset_above_band_gap_eV": 0.04, "onset_of_direct_absorption_at_10_per_μm_eV": 2.33, "direct_absorption_at_589_nm_per_μm": 0, "efficiency_of_an_ideal_solar_cell_0.5_μm_thick_by_direct_absorption_percent": 16.7}, "ground_state": {"method": "r²SCAN+U", "program": "dft", "energy_above_hull_meV_per_atom": 91, "magnetic_order": "antiferromagnetic", "kind_of_order_is_decided_in_this_method": false}, "notes_on_the_results": {"notes": ["Every transition is moved up by 1.33 eV, which makes the least direct gap 2.26 eV, as in HSE06. The band gap in HSE06 is 2.22 eV, and without phonons nothing is absorbed between the two.", "The transition across r²SCAN+U's least direct gap is weak: its Kane energy 2|p|²/m is 0.02 eV, as a mean over polarisations. No transition at that point up to 3.0 eV higher has a mean Kane energy of 1 eV. But absorption is strong just above that gap, so the transition across the least direct gap doesn't describe the edge.", "The polarisations' onsets lie close together: their spread, from where one reaches 1 per μm to where all do, is 0.03 eV.", "Up to 9 eV, the mean ε₂, smoothed, has peaks of 1.6 at 2.4 eV, 1.0 at 3.4 eV and 7.0 at 5.9 eV.", "The mean index doesn't rise from 656 nm to 486, where it is 2.38 and 2.23, so it has no Abbe number.", "Sunlight (AM1.5G) offers 10.3 mA/cm² above the band gap of 2.22 eV, of which a film 500 nm thick on a mirror, with no reflection at its front, absorbs 9.5. With only the radiative loss of a perfect absorber with that gap, a film's efficiency would be 16.7%. That is as uncertain as the absorption near the edge.", "The shift exceeds the gap that it corrects, so the strength of the absorption near the edge is uncertain. Where that absorption is strong, the index is uncertain too, even at long wavelengths. In a magnet one shift for all transitions is crude, and those within an ion's own shell, which colour many such crystals, are missing.", "The remaining notes are on the crystal's structure and ground state.", "The magnetic order is undecided, since the lowest states are too close to rank with confidence.", "The gap depends on the order: in r²SCAN+U and on the same k-points, another state, with a net moment of 2.0 μB per formula unit, has a gap that is 0.22 eV narrower."]}, "run_times": {"this_property": ["HSE06 single point with band energies (18 atoms, 40 k-points, bands at 6 k-points, spin-polarised): 47 s on 16 vCPUs (AMD EPYC).", "r²SCAN+U single point with independent-particle optics, 2 runs (18 atoms, 192 k-points, spin-polarised): 29 s (1 k-point for the optics, 53 empty bands) and 17 min (81 empty bands) on 16 vCPUs (AMD EPYC).", "Together these used 4.8 vCPU-hours."]}}